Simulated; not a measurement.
{"formula": "Li2Mg2RuPdSn2", "space_group": "P-4m2", "property": "band gap", "method": {"name": "HSE06, without phonons or spin–orbit coupling", "program": "dft", "known_error": "In our tests HSE06 closed several narrow gaps, of up to 0.3 eV, and an optical one of 0.75 eV. A zero can also be false where the real crystal has a lower symmetry."}, "values": {"band_gap_eV": 0.0, "band_gap_with_spin_orbit_eV": null}, "structure": {"cell": {"a": 4.535, "c": 6.435}, "sites": [["Li", "1a", 0, 0, 0], ["Li", "1c", 0.5, 0.5, 0.5], ["Mg", "2g", 0, 0.5, 0.2501], ["Ru", "1b", 0.5, 0.5, 0], ["Pd", "1d", 0, 0, 0.5], ["Sn", "2g", 0, 0.5, 0.7615]], "relaxed_in": "r²SCAN", "starting_structure": "a calculated one from the Open Quantum Materials Database"}, "ground_state": {"method": "r²SCAN", "program": "dft", "energy_above_hull_meV_per_atom": 12, "band_gap_eV": 0.0, "band_gap_with_spin_orbit_eV": 0.0, "magnetic_order": "none"}, "notes_on_the_results": {"notes": ["HSE06 with spin–orbit coupling wasn't run, since so plain a metal would have no gap with it either."]}, "run_times": {"this_property": ["HSE06 single point with band energies (8 atoms, 108 k-points, bands at 5 k-points): 26 s on 16 vCPUs (Intel Xeon)."]}}